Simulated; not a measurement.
{"formula": "C4H10I3NZr", "space_group": "P-1", "property": "band gap under pressure", "method": {"name": "r²SCAN+rVV10, from cells of slightly less and more volume with the shape and atoms relaxed, at 0 K", "program": "dft", "known_error": "In our tests of r²SCAN on nine mostly stiff crystals without moments, the gap's dE/d ln V was on average 1.0 eV from the measured one and its dE/dP 7 meV per GPa, though a soft crystal's error per GPa can be many times that."}, "notes": ["The slopes leave out spin–orbit coupling, which can change them.", "The remaining notes are on the crystal's structure and ground state.", "The gap in r²SCAN+rVV10 is typically 20 to 30% too narrow, by our tests."], "caution": "Some of these results are doubtful; see the notes after them.", "values": {"gap_slope_with_pressure_meV_per_GPa": null, "gap_slope_with_log_volume_eV": null, "least_direct_gap_slope_with_log_volume_eV": null, "hydrostatic_bulk_modulus_GPa": null}, "structure": {"cell": {"a": 7.07, "b": 7.464, "c": 11.616, "alpha": 88.6, "beta": 107.6, "gamma": 107.78}, "sites": [["N", "2i", 0.0712, 0.1563, 0.269], ["H", "2i", 0.0004, 0.3847, 0.1787], ["H", "2i", 0.0941, 0.6207, 0.6301], ["H", "2i", 0.0879, 0.597, 0.3583], ["H", "2i", 0.1739, 0.9455, 0.3601], ["H", "2i", 0.141, 0.1086, 0.4527], ["H", "2i", 0.1723, 0.4321, 0.4561], ["H", "2i", 0.2628, 0.4308, 0.2589], ["H", "2i", 0.4953, 0.1834, 0.3392], ["H", "2i", 0.463, 0.3548, 0.428], ["H", "2i", 0.5139, 0.1532, 0.4938], ["Zr", "2i", 0.1718, 0.9693, 0.8714], ["C", "2i", 0.0659, 0.4469, 0.3687], ["C", "2i", 0.1059, 0.3597, 0.2649], ["C", "2i", 0.1993, 0.0957, 0.3768], ["C", "2i", 0.4314, 0.2037, 0.4107], ["I", "2i", 0.04, 0.7723, 0.0757], ["I", "2i", 0.3472, 0.2307, 0.7259], ["I", "2i", 0.4581, 0.7567, 0.9107]], "relaxed_in": "r²SCAN+rVV10", "starting_structure": "a measured one from the Crystallography Open Database"}, "ground_state": {"method": "r²SCAN+rVV10", "program": "dft", "energy_above_hull_meV_per_atom": 94, "band_gap_eV": 2.21, "band_gap_with_spin_orbit_eV": 2.15, "magnetic_order": "none"}, "notes_on_the_results": {"notes": ["Under pressure the structure rearranges, with atoms moving by up to 0.15 Å, so the numbers that follow may be far off, and don't count as results. With 2% less and more volume (steps of 0.02 in ln V), and the shape and atoms relaxed, the pressure changes by +0.17 and −0.14 GPa, which is a bulk modulus of 7.9 GPa. Each 1% of volume changes a by 0.22%, b by 0.55% and c by 0.19%, and the angles too. The r²SCAN+rVV10 gap changes by −39 meV when squeezed and by +44 meV when stretched, so dE/d ln V is 2.07 eV and dE/dP is −262.6 meV per GPa. The least direct gap changes by −38 meV when squeezed and by +44 meV when stretched, so its dE/d ln V is 2.03 eV and its dE/dP is −257.8 meV per GPa."]}, "run_times": {"this_property": ["r²SCAN+rVV10 relaxation in a fixed cell, 11 runs (38 atoms, 90 k-points): from 27 s (1 step) to 99 s (8 steps) on 16 vCPUs (AMD EPYC), summing to 14 min.", "r²SCAN+rVV10 single point with band energies, 3 runs (38 atoms, 18 k-points): from 9 s (bands at 21 k-points) to 12 s (bands at 37 k-points) on 16 vCPUs (AMD EPYC), summing to 33 s.", "Together these used 3.9 vCPU-hours."]}}